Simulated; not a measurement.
{"formula": "C15H19NO5", "space_group": "P-1", "property": "orbital make-up of the electronic states", "method": {"name": "r²SCAN+rVV10, with Löwdin's projections of the states", "program": "our DFT code", "known_error": "In our tests on 61 crystals, our DFT code and VASP agreed within 0.05 eV on a centre and 1 point on a share nine times in ten, but another choice of orbitals often changes a share by 10 to 60% of itself, and typically moves a centre by 0.1 eV, or by 0.3 for an early metal's d and 0.7 for a metal's p."}, "notes": ["Our DFT code projects the states on free atoms' orbitals, made orthogonal by Löwdin's method, and our own script averages over energy, so counts and shares are approximate.", "A shell's centre is the mean energy of the middle 80% of its filled states, over all its element's atoms, and its marks are the means around their 10% and 90% points. Its count includes its share of the bonds, so a formally empty shell has one too.", "What a shell has below the lowest energy that is counted, as in the 2s bands of N, O and F, is left out, so its count can be short.", "Energies are from the valence-band top, and states are counted down to −12 eV. A shell may have gaps between its marks, so its centre is a mean and needn't be a level. Weight in a distant band can pull a mark far out, and the centre too.", "The shares of the highest filled and the lowest empty state are means over any states that are degenerate with them. Those within 0.3 eV can differ, since a flatter band nearby can outweigh that state.", "The rest of the states lies in shells that aren't named, such as most elements' outer s, or in no orbital, as between the atoms.", "The remaining notes are on the crystal's structure and ground state.", "In a crystal of molecules, the gap in r²SCAN+rVV10 was typically 35 to 45% narrower than by G₀W₀ in our tests."], "values": {"filled_shells": {"C 2p": {"electrons_per_atom": 2.8, "centre_eV": -4.11, "lower_mark_eV": -8.7, "upper_mark_eV": -1.0}, "H 1s": {"electrons_per_atom": 0.7, "centre_eV": -4.4, "lower_mark_eV": -9.4, "upper_mark_eV": -1.2}, "O 2p": {"electrons_per_atom": 4.5, "centre_eV": -3.32, "lower_mark_eV": -8.0, "upper_mark_eV": -0.6}, "N 2p": {"electrons_per_atom": 1.9, "centre_eV": -7.67, "lower_mark_eV": -8.4, "upper_mark_eV": -6.0}}, "shares_within_0.3_eV_of_the_valence_band_top_percent": {"O 2p": 66, "C 2p": 23, "H 1s": 9, "the rest": 3}, "shares_within_0.3_eV_of_the_conduction_band_bottom_percent": {"O 2p": 42, "C 2p": 32, "N 2p": 23, "the rest": 3}, "shares_of_the_highest_filled_state_percent": {"O 2p": 64, "C 2p": 25, "H 1s": 9, "the rest": 3}, "shares_of_the_lowest_empty_state_percent": {"O 2p": 41, "C 2p": 34, "N 2p": 22, "the rest": 2}}, "structure": {"cell": {"a": 7.055, "b": 7.186, "c": 15.199, "alpha": 90.18, "beta": 86.51, "gamma": 62.31}, "sites": [["C", "2i", 0.0172, 0.4849, 0.2781], ["C", "2i", 0.0605, 0.8558, 0.6214], ["C", "2i", 0.1429, 0.1177, 0.4205], ["C", "2i", 0.1663, 0.4969, 0.1359], ["C", "2i", 0.2023, 0.3696, 0.6773], ["C", "2i", 0.2013, 0.6261, 0.067], ["C", "2i", 0.2068, 0.4066, 0.3361], ["C", "2i", 0.2166, 0.808, 0.0875], ["C", "2i", 0.2301, 0.5515, 0.9797], ["C", "2i", 0.2491, 0.4491, 0.5904], ["C", "2i", 0.2657, 0.6532, 0.5942], ["C", "2i", 0.2613, 0.9154, 0.0205], ["C", "2i", 0.2689, 0.6599, 0.912], ["C", "2i", 0.2837, 0.8402, 0.9342], ["C", "2i", 0.2905, 0.1781, 0.3631], ["H", "2i", 0.0318, 0.8716, 0.6932], ["H", "2i", 0.0113, 0.353, 0.2452], ["H", "2i", 0.0913, 0.9869, 0.6032], ["H", "2i", 0.0994, 0.2027, 0.4846], ["H", "2i", 0.1284, 0.4635, 0.5454], ["H", "2i", 0.1682, 0.514, 0.3935], ["H", "2i", 0.2054, 0.2175, 0.664], ["H", "2i", 0.1975, 0.8633, 0.1555], ["H", "2i", 0.2235, 0.4069, 0.9659], ["H", "2i", 0.2391, 0.9518, 0.4349], ["H", "2i", 0.2759, 0.0552, 0.0351], ["H", "2i", 0.291, 0.6045, 0.8439], ["H", "2i", 0.3227, 0.6725, 0.5278], ["H", "2i", 0.3381, 0.4159, 0.2978], ["H", "2i", 0.3905, 0.6351, 0.6375], ["H", "2i", 0.3634, 0.2502, 0.7808], ["H", "2i", 0.3416, 0.0786, 0.3027], ["H", "2i", 0.4015, 0.324, 0.5615], ["H", "2i", 0.4372, 0.1353, 0.3971], ["O", "2i", 0.0499, 0.6086, 0.2074], ["O", "2i", 0.2377, 0.3075, 0.1264], ["O", "2i", 0.3208, 0.9017, 0.7868], ["O", "2i", 0.3666, 0.3406, 0.734], ["O", "2i", 0.3524, 0.1063, 0.8828], ["N", "2i", 0.3221, 0.9562, 0.8628]], "relaxed_in": "r²SCAN+rVV10", "starting_structure": "a measured one from the Crystallography Open Database"}, "ground_state": {"method": "r²SCAN+rVV10", "program": "our DFT code", "energy_above_hull_meV_per_atom": 244, "magnetic_order": "none"}, "notes_on_the_results": {"notes": ["The remaining notes are on the crystal's structure and ground state.", "Its volume ends 8% smaller than in the measured structure from which it began. The calculation leaves out thermal and zero-point expansion."]}, "run_times": {"this_property": ["Our DFT code, r²SCAN+rVV10 single point with density of states (80 atoms, 48 k-points, 324-point k-mesh for the density of states): 5.8 min on 16 vCPUs (Intel Xeon)."]}}